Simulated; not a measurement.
{"formula": "ScZr3Zn8", "space_group": "P3m1", "property": "magnetic ground state among collinear orders", "method": {"name": "r²SCAN", "program": "dft", "known_error": "On metals with no moment on V to Ni or in an f shell in our tests, it told rightly whether a magnet has a net moment or is an antiferromagnet in 4 of 7, gave moments to 7 of 18 that have no magnetic order, and made weak magnets' moments several times too large. Its competing phases and elements may have used any of our builds. Put on one zero, their energies agreed within 0.13 meV per atom in nine of ten, but about one magnetic run in fifty ended in another state."}, "notes": ["The moments are spins alone, and a site's is that within a sphere whose radius is about 0.4 of its atom's shortest bond.", "A label such as Zr1 counts that element's sites, in the structure's order.", "The polarisation is averaged over about 0.1 eV.", "r²SCAN can give a metal moments that are too large, or that the real one lacks, and can choose the wrong order."], "caution": "Some of these results are doubtful; see the notes after them.", "values": {"magnetic_order": "ferromagnetic", "kind_of_order_is_decided_in_this_method": true, "net_moment_μB_per_formula_unit": 4.58, "magnetisation_T": 0.27, "site_moments_μB": {"Sc": 0.54, "Zr1": 0.77, "Zr2": 0.76, "Zr3": 0.72}, "spin_polarisation_at_fermi_level_percent": 2, "list_of_orders": [{"order": "parallel spins", "energy_meV_per_magnetic_atom": 0}, {"order": "spins opposed in none of the Zr2–Zr3 pairs at 3.09 Å, all of the Sc–Zr1 pairs at 3.14 Å, none of the Zr1–Zr2 pairs at 3.20 Å and none of the Sc–Zr2 pairs at 5.19 Å (0.3 μB on Sc)", "energy_meV_per_magnetic_atom": 14.7}, {"order": "spins opposed in all of the Zr2–Zr3 pairs at 3.09 Å, none of the Sc–Zr1 pairs at 3.14 Å, none of the Zr1–Zr2 pairs at 3.20 Å and all of the Sc–Zr2 pairs at 5.19 Å (0.2 to 0.8 μB on Zr)", "energy_meV_per_magnetic_atom": 22}]}, "structure": {"cell": {"a": 5.233, "c": 8.4}, "sites": [["Sc", "1a", 0, 0, 0], ["Zr", "1a", 0, 0, 0.373], ["Zr", "1b", "1/3", "2/3", 0.4976], ["Zr", "1b", "1/3", "2/3", 0.8649], ["Zn", "1c", "2/3", "1/3", 0.4317], ["Zn", "1c", "2/3", "1/3", 0.9325], ["Zn", "3d", 0.4959, 0.5041, 0.1824], ["Zn", "3d", 0.8371, 0.1629, 0.684]], "relaxed_in": "r²SCAN", "starting_structure": "a calculated one from the Alexandria database"}, "ground_state": {"method": "r²SCAN", "program": "dft", "energy_above_hull_meV_per_atom": 25}, "notes_on_the_results": {"notes": ["By their coarse meshes of k-points, the list's energies can be several meV off.", "This is the lowest state found from 34 collinear starts. The list's distances and energies, per Sc or Zr atom, are from rougher runs with fewer k-points, on the structure relaxed from parallel spins. With the two compared states relaxed and with the full k-points, the best other state lies 15.6 meV per Sc or Zr atom higher. The list leaves out further states, from +24 up."]}}